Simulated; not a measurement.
{"formula": "NpSnF6", "space_group": "Fm-3m", "property": "relaxed structure and formation energy", "method": {"name": "r²SCAN+U (U = 1 eV on Np)", "program": "dft", "known_error": "On 18 oxides and halides of Np and Pu in our tests, each left out of the fit of its elements' energies, it missed measured formation enthalpies by 0.04 eV per atom on average, but, partly against estimated enthalpies, it put some halides 0.05 to 0.27 too low."}, "notes": ["A learned potential took the relaxation's first steps, and DFT finished it. No distortion of lower symmetry was looked for, except any that an order of spins or orbitals brings, so the crystal may be unstable against one.", "The values with spin–orbit coupling rest on a further run, with no atom moved and the spins started along c. All the others leave it out.", "The hull is built from a list of measured and predicted phases of these elements, in the same method. Most of those were relaxed by a learned potential and then loosely by DFT, which in a few left the potential's cell as it was.", "The energies of the metals with a U, and of O₂, F₂ and Cl₂, each have a shift that is fitted to measured formation enthalpies.", "In our tests on halides, partly against estimated enthalpies, the method favoured trivalent Np too much, by up to 0.25 eV per atom, which bears on the energy above the hull.", "The formation energy is relative to Np's fitted energy, grey Sn and F₂'s fitted energy.", "Our list of phases has no other structure of this formula, so none was compared.", "The moments on neptunium are the spins alone, without the orbital moment, which opposes the spin and is usually as large or larger. The real moments on neptunium, and their order, may be quite different, or they may vanish.", "Neptunium has no stable isotope, so this crystal is radioactive.", "Its gap is called direct or indirect in the zone of the magnetic cell, which is twice as large as the crystal's primitive cell and folds its bands.", "The formation energy isn't corrected for spin–orbit coupling.", "In our tests on NpO₂ and PuO₂, the gap in r²SCAN+U was 0.9 to 1.4 eV too narrow (against the measured gaps in McCleskey et al., J. Appl. Phys. 113, 013515, 2013).", "With spin–orbit coupling a gap in r²SCAN+U is usually too narrow, so it needn't be nearer the real one than the gap without.", "r²SCAN+U can choose the wrong magnetic order, or give one to a crystal that really has none."], "caution": "Some of these results are doubtful; see the notes after them.", "structure": {"cell": {"a": 9.118}, "sites": [["Np", "4a", 0, 0, 0], ["Sn", "4b", 0.5, 0.5, 0.5], ["F", "24e", 0.239, 0, 0]], "relaxed_in": "r²SCAN+U (U = 1 eV on Np)", "before_relaxation": {"source": "a calculated one from the Alexandria database", "space_group": "Fm-3m", "cell": {"a": 9.151}, "sites": [["Np", "4a", 0, 0, 0], ["Sn", "4b", 0.5, 0.5, 0.5], ["F", "24e", 0.238, 0, 0]]}}, "values": {"formation_energy_eV_per_atom": -3.281, "energy_above_hull_meV_per_atom": 133, "band_gap_eV": 2.85, "gap_is_direct": true, "least_direct_gap_eV": 2.85, "density_g_per_cm3": 4.12, "volume_Å3_per_atom": 23.69, "magnetic_order": "antiferromagnetic", "kind_of_order_is_decided_in_this_method": true, "net_moment_μB_per_formula_unit": 0.0, "band_gap_with_spin_orbit_eV": 2.65, "dimensions_of_bonding": 3, "is_polar": false, "nearest_neighbours_Å": {"Np–F": 2.18, "Sn–F": 2.38}, "neighbours": {"Np": "6 F at 2.18 Å [NpF₆ octahedron]", "Sn": "6 F at 2.38 Å [SnF₆ octahedron]", "F": "1 Np at 2.18 Å and 1 Sn at 2.38 Å"}, "lowest_mixture_of_other_formulas": [{"formula": "NpF3", "space_group": "P6_3cm", "share_of_atoms": 0.5, "formation_energy_eV_per_atom": -4.209, "structure_is_by_analogy": true}, {"formula": "SnF3", "space_group": "C2/c", "share_of_atoms": 0.5, "formation_energy_eV_per_atom": -2.62, "structure_is_by_analogy": true}], "energy_above_that_mixture_meV_per_atom": 133}, "notes_on_the_results": {"notes": ["Through its 6 F, Np shares corners with 6 Sn. Through its 6 F, Sn shares corners with 6 Np.", "Occupations of the f shells' natural orbitals, out of 1 for each spin, with U = 1 eV on Np: Np, majority 1.00 × 3, 0.12 × 3, 0.00 and minority 0.09 × 3, 0.03 × 3, 0.00. These 5f orbitals are found without spin–orbit coupling, which would mix them, so the real states are combinations of them.", "The electrons with a U may settle in several states, and this is the lowest that a search found in this cell."]}, "run_times": {"relaxation_and_ground_state": ["The learned potential PET-OMat, first guess at the structure, which DFT may not use (8 atoms): 7 s on 4 vCPUs (Intel Xeon).", "r²SCAN+U single point, 10 runs: from 10 s (8 atoms, 4×4×4 k-mesh, light settings) to 37 s (16 atoms, 32 k-points, spin-polarised, light settings) on 4 vCPUs (Intel Xeon), summing to 3.4 min.", "r²SCAN+U single point (16 atoms, 108 k-points, spin-polarised): 16 s on 16 vCPUs (Intel Xeon).", "r²SCAN+U search for the lowest filling of the orbitals, 2 runs (16 k-points, spin-polarised, light settings): 16 s (16 atoms) and 63 s (8 atoms) on 4 vCPUs (Intel Xeon).", "r²SCAN+U relaxation (8 atoms, 4×4×4 k-mesh, spin-polarised, 4 steps): 34 s on 4 vCPUs (Intel Xeon).", "r²SCAN+U single point with band energies, 3 runs (16 atoms, 108 k-points, spin-polarised): from 16 s (bands at 11 k-points) to 23 s (bands at 39 k-points) on 16 vCPUs (Intel Xeon), summing to 60 s.", "r²SCAN+U single point with band energies (16 atoms, 25 k-points, bands at 7 k-points, spin-polarised): 32 s on 4 vCPUs (Intel Xeon).", "r²SCAN+U+SOC single point with band energies, 2 runs (16 atoms, 25 k-points): 2.1 min (bands at 7 k-points) and 16 min (with a search for the band edges over many further k-points) on 16 vCPUs (Intel Xeon).", "Together these used 5.5 vCPU-hours."]}}